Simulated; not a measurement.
{"material": "ZnO with Mg on 66.7% of the cation sites, as a (0001) film at +1% biaxial strain", "wanted": "its permittivity, stiffness and piezoelectric constants", "series": ["ZnO with n Mg on cation sites, in a cell of 48 formula units, as a film at +1% strain: the number n changes", "ZnO with 32 Mg on cation sites, in a cell of 48 formula units, as a film: the strain changes"], "method": "Plane-wave PAW DFT in our DFT code, at 0 K, in a neutral periodic cell of 48 formula units, Mg32Zn16O48, with a smooth cutoff centred at 570 eV (510 in HSE06). Structures were searched with the learned potential PET-MAD, and relaxed on the forces of r²SCAN+rVV10. The cations are in one fixed quasi-random arrangement. The film is a bulk cell with no surfaces, whose plane is held at this strain from the same composition's stress-free wurtzite phase (positive is tensile). Its height is free. Values in r²SCAN, PBEsol and LDA are each relaxed again in that functional, on its own lattice. Gaps are between the last filled and the first empty level on four k-points that include Γ, after a search for lower electronic states, and HSE06's are on the r²SCAN+rVV10 structures. Optical permittivities and Born charges are by perturbation theory, on k-points that our DFT code refines. The ions' harmonic response, the stiffness and the Berry phases are by finite differences on a shifted 2×2×2 k-mesh.", "definitions": "Permittivities are relative and at fixed strain, stiffnesses are at fixed field, and piezoelectric constants are the proper ones. All are those of one domain, with no part from moving walls, hopping defects or a change of phase. Axis 3 is c, from a cation to the anion that it bonds along c, and the tensors are averaged about it. d33f = e33/C33 and e31f = e31 − e33·C13/C33 are a clamped film's, kt² = e33²/(e33² + ε₀·ε33·C33), and the sound speed is the longitudinal one at open circuit. Stiffnesses are the slopes of the stress in the strained state, and C13 is that of σ3. The effective polar frequency is that at which one vibration with all the Born charges' strength would give the ions' part of the permittivity. The shifts are means along axis 3, for a field or a strain along it, and linearity is tested only there. Coordinations are Hoppe's effective ones.", "known_errors": ["Mean errors of r²SCAN+rVV10 against measurements at room temperature, with marks that were set beforehand: undoped wurtzites' stiffness, 5% on 15 values (mark 10%); undoped wurtzites' piezoelectric constants, 17% on 6 values (mark 20%); undoped wurtzites' static permittivity, 8% on 5 values (mark 15%); d33 in wurtzite alloys other than AlScN, 57% on 4 values (mark 30%), which misses; their gain in d33, 37% on 6 changes with doping (mark 50%); wurtzites' optical permittivity, 12% on 11 values (mark 10%) and 37% on 5 changes with doping (mark 50%), which misses.", "For ZnO and its alloys alone, the sizes were off by these amounts: static permittivity +12 to +18% (2 values); constants e +9 to +43% (3 values); constants d +71 to +122% (2 values); stiffness −19 to +14% (5 values); optical permittivity +13 to +20% (7 values).", "Most alloys' measured values are films' or resonators', and laboratories differ by up to about half, so that error may not all be the method's. Strained films, GaN's piezoelectric constants and hosts other than AlN, GaN and ZnO weren't checked against measurements.", "Against denser k-meshes, in three alloys, the semilocal permittivities, stiffnesses and e33 moved by 0.2% at most, and the shears' e by under 2%.", "In 8 polar cells VASP, along our DFT code's patterns of shifts, differed on average by 12.6% in the ions' part of ε33, 1.2% in e33 and 0.3% in C33.", "In 12 nitride alloys, the standard deviation between two or three quasi-random arrangements was 0 to 8% in e33, 1 to 12% in d33f and 0 to 5% in ε33."], "phases": {"wurtzite": {"static_permittivity_33": {"r²SCAN+rVV10": 7.76, "r²SCAN": 7.77, "PBEsol": 8.37, "LDA": 7.99}, "static_permittivity_11": {"r²SCAN+rVV10": 6.24, "r²SCAN": 6.31, "PBEsol": 6.77, "LDA": 6.44}, "optical_permittivity_33": {"r²SCAN+rVV10": 3.26, "r²SCAN": 3.24, "PBEsol": 3.58, "LDA": 3.52}, "optical_permittivity_11": {"r²SCAN+rVV10": 3.19, "r²SCAN": 3.17, "PBEsol": 3.49, "LDA": 3.43}, "e33_C_per_m2": {"r²SCAN+rVV10": 1.93, "r²SCAN": 1.84, "PBEsol": 1.87, "LDA": 1.98}, "e31_C_per_m2": {"r²SCAN+rVV10": -0.67, "r²SCAN": -0.63, "PBEsol": -0.64, "LDA": -0.69}, "e15_C_per_m2": {"r²SCAN+rVV10": -0.39, "r²SCAN": -0.37, "PBEsol": -0.38, "LDA": -0.4}, "d33f_pm_per_V": {"r²SCAN+rVV10": 14.36, "r²SCAN": 13.23, "PBEsol": 14.43, "LDA": 14.62}, "e31f_C_per_m2": {"r²SCAN+rVV10": -2.17, "r²SCAN": -1.96, "PBEsol": -2.05, "LDA": -2.28}, "thickness_coupling_kt2_percent": {"r²SCAN+rVV10": 28.7, "r²SCAN": 26.1, "PBEsol": 26.7, "LDA": 29.0}, "C33_GPa": {"r²SCAN+rVV10": 134, "r²SCAN": 139, "PBEsol": 130, "LDA": 135}, "C11_GPa": {"r²SCAN+rVV10": 202, "r²SCAN": 200, "PBEsol": 189, "LDA": 205}, "C12_GPa": {"r²SCAN+rVV10": 112, "r²SCAN": 107, "PBEsol": 104, "LDA": 116}, "C13_GPa": {"r²SCAN+rVV10": 105, "r²SCAN": 101, "PBEsol": 98, "LDA": 109}, "C44_GPa": {"r²SCAN+rVV10": 56, "r²SCAN": 56, "PBEsol": 51, "LDA": 54}, "sound_speed_along_c_km_per_s": {"r²SCAN+rVV10": 7.04, "r²SCAN": 7.07, "PBEsol": 6.85, "LDA": 6.98}, "gap_eV": {"r²SCAN+rVV10": 2.88, "r²SCAN": 2.91, "PBEsol": 2.24, "LDA": 2.39, "HSE06": 4.07}, "lattice_constants_A": {"r²SCAN+rVV10": [3.29, 5.032], "r²SCAN": [3.296, 5.055], "PBEsol": [3.3, 5.055], "LDA": [3.261, 4.988]}, "what_explains_them_in_r²SCAN+rVV10": {"c_over_a": 1.529, "mean_u": 0.3947, "least_and_most_buckling_of_a_column_A": [0.52, 0.54], "volume_per_cation_site_A3": 23.58, "density_g_per_cm3": 3.802, "by_element": {"Mg": {"coordination": 4.0, "bond_A": 1.972, "bader_charge_e": 1.73, "born_charge_11_33_e": [1.85, 1.95], "shift_against_O_pm_per_MV_per_cm": 0.29, "shift_against_O_pm_per_percent_of_strain": 1.72}, "Zn": {"coordination": 4.0, "bond_A": 1.982, "bader_charge_e": 1.27, "born_charge_11_33_e": [1.96, 1.99], "shift_against_O_pm_per_MV_per_cm": 0.3, "shift_against_O_pm_per_percent_of_strain": 1.41}, "O": {"coordination": 4.0, "bond_A": 1.975, "bader_charge_e": -1.58, "born_charge_11_33_e": [-1.88, -1.96]}}, "mean_stress_in_the_plane_GPa": 1.7, "effective_polar_frequency_11_33_per_cm": [480, 413], "ions'_part_of_the_permittivity_33": {"linear": 4.5, "between fields of ±1 MV/cm": 4.5}, "with_the_ions_clamped": {"e33_C_per_m2": -0.24, "C33_GPa": 256}, "ions'_part_of_e33_C_per_m2": {"linear": 2.17, "between strains of ±0.5%": 2.17}}}}, "changes": {"from": "ZnO with Mg on 66.7% of the cation sites, as a (0001) film at 0% biaxial strain", "the wurtzite phase's static permittivity along c": {"r²SCAN+rVV10": 0.4, "r²SCAN": 0.37, "PBEsol": 0.42, "LDA": 0.43, "methods_agree_on_the_sign": "yes"}, "the wurtzite phase's e33, in C/m²": {"r²SCAN+rVV10": 0.27, "r²SCAN": 0.24, "PBEsol": 0.26, "LDA": 0.28, "methods_agree_on_the_sign": "yes"}, "the wurtzite phase's d33 with its plane clamped, in pm/V": {"r²SCAN+rVV10": 4.27, "r²SCAN": 3.67, "PBEsol": 4.14, "LDA": 4.39, "methods_agree_on_the_sign": "yes"}, "the wurtzite phase's thickness coupling kt², in %": {"r²SCAN+rVV10": 8.3, "r²SCAN": 7.2, "PBEsol": 7.6, "LDA": 8.4, "methods_agree_on_the_sign": "yes"}, "the wurtzite phase's C33, in GPa": {"r²SCAN+rVV10": -30, "r²SCAN": -28, "PBEsol": -27, "LDA": -31, "methods_agree_on_the_sign": "yes"}}, "r²SCAN+rVV10_structure_of_the_wurtzite_phase": {"cell_A": [[9.87, 0.0, 0.0], [0.0, 11.396, 0.0], [0.0, 0.0, 10.063]], "fractional_positions": {"Mg": "0.9986 0.9995 0.0007; 0.9994 0.1676 0.2496; 0.1669 0.4168 0.2473; 0.0003 0.0007 0.5004; 0.9992 0.1688 0.7492; 0.9997 0.5003 0.9982; 0.1662 0.7496 0.0001; 0.1657 0.9159 0.2508; 0.9993 0.4981 0.5007; 0.1657 0.7500 0.4997; 0.1656 0.9174 0.7509; 0.3337 0.9994 0.0008; 0.5006 0.2507 0.9988; 0.3346 0.1676 0.2500; 0.5000 0.4152 0.2504; 0.3325 0.0008 0.5002; 0.3328 0.1667 0.7493; 0.5020 0.4174 0.7502; 0.3347 0.5007 0.0007; 0.4986 0.7511 0.9998; 0.3333 0.6661 0.2518; 0.3325 0.4985 0.5006; 0.5019 0.7489 0.5004; 0.3325 0.6658 0.7504; 0.4992 0.9171 0.7485; 0.6674 0.9974 0.9980; 0.6661 0.1659 0.2481; 0.8334 0.4164 0.2471; 0.8354 0.7505 0.9968; 0.6683 0.6684 0.2480; 0.6688 0.4996 0.4980; 0.8344 0.9176 0.7474", "Zn": "0.1674 0.2490 0.0007; 0.1664 0.2528 0.4993; 0.1683 0.4158 0.7524; 0.9997 0.6663 0.2500; 0.0012 0.6662 0.7500; 0.5008 0.2506 0.5022; 0.5004 0.9165 0.2517; 0.8332 0.2492 0.0006; 0.6659 0.0010 0.5013; 0.8325 0.2517 0.4991; 0.6672 0.1673 0.7511; 0.8313 0.4177 0.7521; 0.6648 0.5001 0.0028; 0.8331 0.9160 0.2517; 0.8321 0.7475 0.5005; 0.6660 0.6658 0.7522", "O": "0.0001 0.0007 0.1979; 0.1669 0.2495 0.1986; 0.9997 0.1668 0.4468; 0.1662 0.4184 0.4439; 0.0004 0.0018 0.6970; 0.1667 0.2501 0.6973; 0.0001 0.1660 0.9462; 0.1675 0.4172 0.9508; 0.9999 0.4993 0.1949; 0.1677 0.7499 0.1975; 0.0000 0.6651 0.4484; 0.1663 0.9168 0.4476; 0.0004 0.4987 0.6978; 0.1675 0.7509 0.6968; 0.0009 0.6661 0.9473; 0.1661 0.9167 0.9485; 0.3324 0.0004 0.1984; 0.5003 0.2498 0.1949; 0.3337 0.1672 0.4473; 0.5004 0.4173 0.4478; 0.3322 0.0002 0.6971; 0.4998 0.2506 0.7006; 0.3346 0.1659 0.9464; 0.4996 0.4168 0.9464; 0.3344 0.4999 0.1976; 0.4995 0.7495 0.1972; 0.3335 0.6662 0.4490; 0.4991 0.9163 0.4508; 0.3347 0.4996 0.6976; 0.4992 0.7497 0.6975; 0.3329 0.6667 0.9473; 0.4994 0.9166 0.9449; 0.6668 0.9992 0.1949; 0.8329 0.2496 0.1981; 0.6663 0.1667 0.4446; 0.8340 0.4172 0.4435; 0.6666 0.0002 0.6996; 0.8327 0.2513 0.6970; 0.6663 0.1652 0.9499; 0.8324 0.4170 0.9499; 0.6660 0.5005 0.2012; 0.8343 0.7506 0.1935; 0.6664 0.6659 0.4441; 0.8334 0.9162 0.4507; 0.6666 0.5005 0.6942; 0.8330 0.7498 0.6995; 0.6664 0.6674 0.9510; 0.8341 0.9163 0.9436"}}, "run_times": ["one phase's search with PET-MAD, and its r²SCAN+rVV10 relaxations in our DFT code (96 atoms): 117 s on 4 vCPUs (AMD EPYC).", "one phase's search with PET-MAD, and its r²SCAN+rVV10 relaxations in our DFT code (96 atoms): 112 s on 8 vCPUs (AMD EPYC).", "one phase's r²SCAN+rVV10 relaxations in our DFT code as a clamped film, with starts and steps from PET-MAD (96 atoms): 79 s on 8 vCPUs (Intel Xeon).", "r²SCAN+rVV10 relaxations and responses to fields and strains, for 1 phase, in our DFT code (96 atoms): 118 s on one H200.", "the phases relaxed again in r²SCAN, in our DFT code, with steps from PET-MAD (96 atoms): 91 s on 8 vCPUs (AMD EPYC).", "r²SCAN relaxations and responses to fields and strains, for 1 phase, in our DFT code (96 atoms): 76 s on one H200.", "the phases relaxed again in PBEsol, in our DFT code, with steps from PET-MAD (96 atoms): 78 s on 8 vCPUs (AMD EPYC).", "PBEsol relaxations and responses to fields and strains, for 1 phase, in our DFT code (96 atoms): 51 s on one H200.", "the phases relaxed again in LDA, in our DFT code, with steps from PET-MAD (96 atoms): 55 s on 8 vCPUs (Intel Xeon).", "LDA relaxations and responses to fields and strains, for 1 phase, in our DFT code (96 atoms): 58 s on one H200.", "HSE06 single points in our DFT code, with a search for lower electronic states (96 atoms): 19 s on one H200."]}